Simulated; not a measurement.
{"formula": "MgIr3", "space_group": "Imm2", "property": "Mössbauer parameters", "of": {"nucleus": "193Ir"}, "method": {"name": "r²SCAN", "program": "dft", "known_error": "These runs use's own PAW data, which differ from the ground state's."}, "notes": ["Spin–orbit coupling is left out, which can move the gradients at and beside Ir. In our tests it moved some heavy elements' by next to nothing, and Bi's in Bi₂Se₃ by over half."], "structure": {"cell": {"a": 2.748, "b": 8.797, "c": 4.761}, "sites": [["Mg", "2a", 0, 0, 0], ["Ir", "2b", 0, 0.5, 0.0154], ["Ir", "4d", 0, 0.2444, 0.3267]], "relaxed_in": "r²SCAN", "starting_structure": "a calculated one, made by putting other elements into a structure from the Materials Project or the Crystallography Open Database and relaxing it with the learned potential PET-OMat"}, "values": {"sites": {"Ir1": {"isomer_shift_mm_per_s": 0.43, "quadrupole_splitting_mm_per_s": -1.28, "Vzz_1e21_V_per_m2": -8.2, "asymmetry": 0.23, "Vzz_axis": "along b"}, "Ir2": {"isomer_shift_mm_per_s": 0.23, "quadrupole_splitting_mm_per_s": -0.84, "Vzz_1e21_V_per_m2": -5.42, "asymmetry": 0.15, "Vzz_axis": "at 78° to its shortest bond (to Mg)"}}, "mean_isomer_shift_mm_per_s": 0.3}, "ground_state": {"method": "r²SCAN", "program": "dft", "energy_above_hull_meV_per_atom": 0, "magnetic_order": "none"}, "notes_on_the_results": {"notes": ["The parameters are for atoms at rest. Velocities are for the γ ray of 73 keV. The splitting has the sign of eQVzz, for the ground level's tabulated quadrupole moment Q of +751 mb (Stone, IAEA, INDC(NDS)-0833, 2021). A site's number counts its element's sites in the structure's order.", "By Löwdin's projections in the DFT code, Ir1's d orbitals hold 8.10 electrons, and dxy + dx²−y² − (dxz + dyz)/2 − dz² is +0.25, with z along the axis of Vzz; Ir2's d orbitals hold 8.05 electrons, and dxy + dx²−y² − (dxz + dyz)/2 − dz² is +0.16, with z along the axis of Vzz. These counts move charge from anions to cations, so they compare only between sites with like neighbours, and to about 0.03 electron. A positive imbalance makes Vzz more positive, but uneven p orbitals, which aren't counted, often outweigh it.", "The isomer shift is against Ir metal, from the density at the nucleus by a straight line that is fitted to the measured shifts of 7 sites. So few sites make the known error itself unsure, and five of them are complex ions, which we calculated in salts of our own choice."]}, "run_times": {"this_property": ["r²SCAN single point with electric field gradients (4 atoms, 18,432 k-points): 6.0 min on 4 vCPUs (Intel Xeon).", "r²SCAN single point with electric field gradients on a coarser k-mesh as a check (4 atoms, 7,680 k-points): 67 s on 4 vCPUs (Intel Xeon).", "r²SCAN single point (4 atoms, 3,645 k-points): 43 s on 4 vCPUs (AMD EPYC).", "Together these used 31 vCPU-minutes."]}}